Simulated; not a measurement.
{"formula": "AsSF", "space_group": "P2_1/m", "property": "point defect", "of": {"defect": "N on S's site"}, "method": {"name": "HSE06 supercell at one k-point, with the atoms held where r²SCAN+rVV10 left them after a search in PBEsol, and corrected for its size", "program": "VASP 6.6.1, with our DFT code for the band gap and the permittivities, and pydefect 0.10.1 for the correction", "known_error": "Only two deep acceptors' levels were checked, which were 0.06 and 0.13 eV deeper than measured; it binds localised holes less deeply than our study in r²SCAN, by up to 2 eV in the widest gaps."}, "notes": ["Charges from +1 to −1 were calculated, in a supercell of 48 atoms whose images lie 10.4 Å apart. There, at one mean-value k-point, away from Γ, VASP relaxed nine defect structures with PBEsol, and then, with r²SCAN+rVV10, the best at each charge that the defect held. A relaxation stops, often at its first step in the second functional, once it is predicted to gain under 4 meV more in the first or 8 meV in the second, and that gain is counted. One that runs out of steps may have up to 50 meV left. The size correction (after Kumagai and Oba) uses a static permittivity of 3.9 to 9.7 by axis.", "Only the nearest neighbours are listed, so longer bonds may be left out.", "The remaining notes are on the crystal's structure and ground state.", "The gap in r²SCAN+rVV10 is typically 20 to 30% too narrow, by our tests."], "caution": "Some of these results are doubtful; see the notes after them.", "values": {"host_band_gap_eV": 3.45, "stable_charges": [0, -1], "further_charges_may_be_stable": true, "transition_levels": [{"charges": "0/-1", "above_valence_band_eV": 1.28, "below_conduction_band_eV": 2.17}]}, "structure": {"cell": {"a": 4.668, "b": 3.266, "c": 8.117, "beta": 92.7}, "sites": [["As", "2e", 0.2366, 0.25, 0.1702], ["S", "2e", 0.764, 0.25, 0.6393], ["F", "2e", 0.6166, 0.25, 0.1407]], "relaxed_in": "r²SCAN+rVV10", "starting_structure": "a calculated one from the Alexandria database"}, "ground_state": {"method": "r²SCAN+rVV10", "program": "our DFT code", "energy_above_hull_meV_per_atom": 54, "magnetic_order": "none"}, "notes_on_the_results": {"notes": ["VASP then ran HSE06 on three of the defect's structures and on the perfect cell, with the atoms held. Those are the states that were stable in r²SCAN or might become so, and the hybrid hasn't tested any other charge. The valence-band top is the perfect cell's highest level, moved by r²SCAN's step from its k-point to the true top, and the gap of 3.4 eV is HSE06's by our DFT code.", "As the Fermi level rises through the gap, the defect's charge goes from 0 to −1. (0/−1) lies 1.28 eV above the valence-band top and 2.17 eV below the conduction-band bottom. No positive state was found to be stable in the gap (but no starting structure put a second hole into the first one's distortion).", "Counting from the valence-band top, the study from r²SCAN+rVV10's energies, in the same gap, has (0/−1) at 1.57 eV. That study's energy at a charge of 0 isn't plain r²SCAN's, whose self-interaction tends to spread a carrier. The trapped hole's energy is taken from its orbital, as calculated in the same structure without that carrier.", "At a charge of −1, it has 2 As at 1.76 Å, where S had 2 As at 2.25 Å, and lies 0.7 Å off the site. At a charge of 0, with one unpaired electron and 53% of the atoms' spin on one N, it has 2 As at 1.78 Å, where S had 2 As at 2.25 Å, and lies 0.7 Å off the site.", "With self-interaction taken out, the study in r²SCAN traps a hole 1.57 eV from the valence-band top, at a charge of 0. Methods can differ by half an eV or more on such a carrier, even on one structure.", "At a charge of +1 at least one starting structure didn't settle, or rearranged the whole cell, and is left out.", "HSE06 often makes so wide a gap too narrow, by a few tenths of an eV or, in the widest, by over 2 eV, so levels may lie further from one edge or both than is given, and one just inside the true gap may be missed.", "The remaining notes are on the crystal's structure and ground state.", "The crystal's relaxation began in space group P-1 with 6 atoms in the primitive cell, and ended within 0.03 Å of the higher symmetry of space group P2_1/m.", "Started from a learned potential's guess instead, DFT relaxes the crystal into another form, with space group C2/m and 20.57 Å³ per atom, which is 5 meV per atom lower."]}, "run_times": {"this_property": ["Our DFT code, r²SCAN single point, 2 runs (6 atoms): 9 s (80 k-points) and 17 s (324 k-points) on 4 vCPUs (AMD EPYC).", "Our DFT code, r²SCAN single point with band energies, 3 runs (6 atoms, 80 k-points): from 10 s (bands at 75 k-points) to 12 s (bands at 60 k-points) on 4 vCPUs (AMD EPYC), summing to 33 s.", "Our DFT code, HSE06 single point with band energies (6 atoms, 80 k-points, bands at 6 k-points): 47 s on 16 vCPUs (AMD EPYC).", "Our DFT code, r²SCAN single point with band energies (6 atoms, 144 k-points, bands at 4 k-points): 13 s on 4 vCPUs (Intel Xeon).", "Our DFT code, r²SCAN DFPT Γ-point phonons, permittivity and Born charges with their ground state (6 atoms, 120 k-points, further k-points of its own for the field's response): 19 s on 16 vCPUs (AMD EPYC).", "pydefect, finite-size charge corrections, 14 runs: 2 s each on 4 vCPUs (AMD EPYC), summing to 28 s.", "Its runs, timed or not, include those on the perfect crystal, and the semilocal search for the defect's structures."]}}